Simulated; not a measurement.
{"formula": "BaMgCrF7", "space_group": "P2_1/c", "property": "infrared spectrum", "method": {"name": "r²SCAN+U (U = 1 eV on Cr), from the harmonic vibrations at Γ and the Born charges, with those charges from Berry phases, and with the electronic permittivity in HSE06", "program": "dft", "known_error": "In our tests of r²SCAN on 200 measured infrared and Raman lines of 41 crystals, half of the frequencies were within 1.6% and nine in ten within 7%, soft ones worst, but no intensity was compared with a measurement; none of those tests was on a magnet."}, "notes": ["In our tests HSE06's electronic permittivity was 5% below the measured one in MnO, and 7 to 25% below PBEsol+U's in four oxides.", "By symmetry, the optical modes are 30Ag + 30Bg, seen in Raman spectra alone; and 29Au + 28Bu, seen in infrared spectra alone.", "Only a few kinds of bond are examined in naming a mode's motion, so it may also stretch others.", "The lines are at their harmonic, transverse frequencies. Stability away from Γ wasn't calculated. Intensities are areas, averaged over directions and for a mole of the formula as it's written. A relative one has the largest as 100, and is null where symmetry forbids the line. Brackets give the direction of the field that is absorbed. Only the main shares of the kinetic energy are given.", "The remaining notes are on the crystal's structure and ground state.", "In our tests on five chlorides and bromides, the gap in r²SCAN with a U was up to 1.5 eV too narrow. We have tested no fluoride, whose gap may be several eV too narrow.", "r²SCAN+U can choose the wrong magnetic order, or give one to a crystal that really has none."], "caution": "The crystal's structure or ground state is in some doubt; see the notes after the results.", "structure": {"cell": {"a": 5.516, "b": 9.807, "c": 9.554, "beta": 93.04}, "sites": [["Ba", "4e", 0.2385, 0.1784, 0.0006], ["Mg", "4e", 0.1948, 0.6054, 0.811], ["Cr", "4e", 0.3057, 0.6137, 0.187], ["F", "4e", 0.0267, 0.7123, 0.2495], ["F", "4e", 0.1165, 0.5426, 0.6267], ["F", "4e", 0.1297, 0.047, 0.6312], ["F", "4e", 0.2424, 0.6902, 0.0012], ["F", "4e", 0.3833, 0.5447, 0.3665], ["F", "4e", 0.3906, 0.0503, 0.3736], ["F", "4e", 0.4744, 0.7211, 0.7466]], "relaxed_in": "r²SCAN+U (U = 1 eV on Cr)", "starting_structure": "a calculated one from the Materials Project"}, "values": {"infrared_active_lines": 57, "strongest_line_cm-1": 513, "its_intensity_km_per_mol": 543, "total_intensity_km_per_mol": 2744, "highest_polar_longitudinal_frequency_cm-1": 639, "lines": [{"frequency_cm-1": 65, "symmetry": "Au (∥ b)", "relative_intensity": 0, "raman_active": false, "kinetic_energy": "Ba 80%, F 15%"}, {"frequency_cm-1": 69, "symmetry": "Ag", "relative_intensity": null, "raman_active": true, "kinetic_energy": "Ba 80%"}, {"frequency_cm-1": 74, "symmetry": "Bu (⊥ b)", "relative_intensity": 0, "raman_active": false, "kinetic_energy": "Ba 92%"}, {"frequency_cm-1": 80, "symmetry": "Bg", "relative_intensity": null, "raman_active": true, "kinetic_energy": "Ba 91%"}, {"frequency_cm-1": 86, "symmetry": "Au (∥ b)", "relative_intensity": 1, "raman_active": false, "kinetic_energy": "Ba 44%, F 40%"}, {"frequency_cm-1": 87, "symmetry": "Ag", "relative_intensity": null, "raman_active": true, "kinetic_energy": "Ba 91%"}, {"frequency_cm-1": 88, "symmetry": "Bu (⊥ b)", "relative_intensity": 15, "raman_active": false, "kinetic_energy": "Ba 49%, F 40%"}, {"frequency_cm-1": 91, "symmetry": "Bg", "relative_intensity": null, "raman_active": true, "kinetic_energy": "Ba 94%"}, {"frequency_cm-1": 92, "symmetry": "Au (∥ b)", "relative_intensity": 5, "raman_active": false, "kinetic_energy": "Ba 51%, F 32%"}, {"frequency_cm-1": 96, "symmetry": "Ag", "relative_intensity": null, "raman_active": true, "kinetic_energy": "F 44%, Ba 25%, Cr 23%"}, {"frequency_cm-1": 99, "symmetry": "Bg", "relative_intensity": null, "raman_active": true, "kinetic_energy": "F 63%, Cr 22%"}, {"frequency_cm-1": 106, "symmetry": "Au (∥ b)", "relative_intensity": 0, "raman_active": false, "kinetic_energy": "F 50%, Ba 28%, Cr 16%"}, {"frequency_cm-1": 108, "symmetry": "Ag", "relative_intensity": null, "raman_active": true, "kinetic_energy": "Ba 75%, F 18%"}, {"frequency_cm-1": 108, "symmetry": "Bu (⊥ b)", "relative_intensity": 15, "raman_active": false, "kinetic_energy": "Ba 50%, F 39%"}, {"frequency_cm-1": 113, "symmetry": "Au (∥ b)", "relative_intensity": 0, "raman_active": false, "kinetic_energy": "F 69%, Ba 25%"}, {"frequency_cm-1": 118, "symmetry": "Ag", "relative_intensity": null, "raman_active": true, "kinetic_energy": "F 60%, Cr 26%"}, {"frequency_cm-1": 124, "symmetry": "Bg", "relative_intensity": null, "raman_active": true, "kinetic_energy": "Ba 85%"}, {"frequency_cm-1": 126, "symmetry": "Ag", "relative_intensity": null, "raman_active": true, "kinetic_energy": "F 71%, Cr 18%"}, {"frequency_cm-1": 134, "symmetry": "Bu (⊥ b)", "relative_intensity": 6, "raman_active": false, "kinetic_energy": "F 72%, Ba 15%"}, {"frequency_cm-1": 134, "symmetry": "Ag", "relative_intensity": null, "raman_active": true, "kinetic_energy": "F 90%"}, {"frequency_cm-1": 139, "symmetry": "Bg", "relative_intensity": null, "raman_active": true, "kinetic_energy": "F 88%"}, {"frequency_cm-1": 144, "symmetry": "Bg", "relative_intensity": null, "raman_active": true, "kinetic_energy": "F 71%, Cr 23%"}, {"frequency_cm-1": 145, "symmetry": "Au (∥ b)", "relative_intensity": 0, "raman_active": false, "kinetic_energy": "F 86%"}, {"frequency_cm-1": 146, "symmetry": "Ag", "relative_intensity": null, "raman_active": true, "kinetic_energy": "F 86%"}, {"frequency_cm-1": 151, "symmetry": "Bg", "relative_intensity": null, "raman_active": true, "kinetic_energy": "F 70%, Cr 26%"}, {"frequency_cm-1": 151, "symmetry": "Bu (⊥ b)", "relative_intensity": 0, "raman_active": false, "kinetic_energy": "F 76%, Cr 16%"}, {"frequency_cm-1": 157, "symmetry": "Au (∥ b)", "relative_intensity": 4, "raman_active": false, "kinetic_energy": "F 87%"}, {"frequency_cm-1": 167, "symmetry": "Ag", "relative_intensity": null, "raman_active": true, "kinetic_energy": "F 91%"}, {"frequency_cm-1": 171, "symmetry": "Bu (⊥ b)", "relative_intensity": 0, "raman_active": false, "kinetic_energy": "F 95%"}, {"frequency_cm-1": 171, "symmetry": "Au (∥ b)", "relative_intensity": 2, "raman_active": false, "kinetic_energy": "F 78%, Cr 18%"}, {"frequency_cm-1": 172, "symmetry": "Bg", "relative_intensity": null, "raman_active": true, "kinetic_energy": "F 81%"}, {"frequency_cm-1": 184, "symmetry": "Ag", "relative_intensity": null, "raman_active": true, "kinetic_energy": "F 88%"}, {"frequency_cm-1": 185, "symmetry": "Bu (⊥ b)", "relative_intensity": 0, "raman_active": false, "kinetic_energy": "F 92%"}, {"frequency_cm-1": 185, "symmetry": "Au (∥ b)", "relative_intensity": 7, "raman_active": false, "kinetic_energy": "F 81%"}, {"frequency_cm-1": 190, "symmetry": "Bg", "relative_intensity": null, "raman_active": true, "kinetic_energy": "F 82%"}, {"frequency_cm-1": 192, "symmetry": "Bu (⊥ b)", "relative_intensity": 7, "raman_active": false, "kinetic_energy": "F 84%"}, {"frequency_cm-1": 194, "symmetry": "Bg", "relative_intensity": null, "raman_active": true, "kinetic_energy": "F 76%"}, {"frequency_cm-1": 204, "symmetry": "Ag", "relative_intensity": null, "raman_active": true, "kinetic_energy": "F 95%"}, {"frequency_cm-1": 207, "symmetry": "Au (∥ b)", "relative_intensity": 0, "raman_active": false, "kinetic_energy": "F 89%"}, {"frequency_cm-1": 213, "symmetry": "Au (∥ b)", "relative_intensity": 4, "raman_active": false, "kinetic_energy": "F 76%, Mg 17%"}, {"frequency_cm-1": 215, "symmetry": "Bg", "relative_intensity": null, "raman_active": true, "kinetic_energy": "F 87%"}, {"frequency_cm-1": 215, "symmetry": "Ag", "relative_intensity": null, "raman_active": true, "kinetic_energy": "F 70%, Mg 17%"}, {"frequency_cm-1": 218, "symmetry": "Bu (⊥ b)", "relative_intensity": 0, "raman_active": false, "kinetic_energy": "F 91%"}, {"frequency_cm-1": 224, "symmetry": "Bu (⊥ b)", "relative_intensity": 5, "raman_active": false, "kinetic_energy": "F 89%"}, {"frequency_cm-1": 224, "symmetry": "Au (∥ b)", "relative_intensity": 5, "raman_active": false, "kinetic_energy": "F 83%"}, {"frequency_cm-1": 226, "symmetry": "Bg", "relative_intensity": null, "raman_active": true, "kinetic_energy": "F 76%, Mg 19%"}, {"frequency_cm-1": 228, "symmetry": "Bg", "relative_intensity": null, "raman_active": true, "kinetic_energy": "F 83%"}, {"frequency_cm-1": 237, "symmetry": "Ag", "relative_intensity": null, "raman_active": true, "kinetic_energy": "F 75%, Mg 18%"}, {"frequency_cm-1": 239, "symmetry": "Bu (⊥ b)", "relative_intensity": 0, "raman_active": false, "kinetic_energy": "F 88%"}, {"frequency_cm-1": 242, "symmetry": "Bg", "relative_intensity": null, "raman_active": true, "kinetic_energy": "F 96%"}, {"frequency_cm-1": 248, "symmetry": "Bu (⊥ b)", "relative_intensity": 0, "raman_active": false, "kinetic_energy": "F 75%, Mg 18%"}, {"frequency_cm-1": 253, "symmetry": "Ag", "relative_intensity": null, "raman_active": true, "kinetic_energy": "F 94%"}, {"frequency_cm-1": 254, "symmetry": "Au (∥ b)", "relative_intensity": 0, "raman_active": false, "kinetic_energy": "F 90%"}, {"frequency_cm-1": 257, "symmetry": "Bu (⊥ b)", "relative_intensity": 2, "raman_active": false, "kinetic_energy": "F 87%"}, {"frequency_cm-1": 261, "symmetry": "Bg", "relative_intensity": null, "raman_active": true, "kinetic_energy": "F 85%"}, {"frequency_cm-1": 262, "symmetry": "Bg", "relative_intensity": null, "raman_active": true, "kinetic_energy": "F 95%"}, {"frequency_cm-1": 268, "symmetry": "Au (∥ b)", "relative_intensity": 0, "raman_active": false, "kinetic_energy": "F 75%, Mg 15%"}, {"frequency_cm-1": 269, "symmetry": "Ag", "relative_intensity": null, "raman_active": true, "kinetic_energy": "F 83%"}, {"frequency_cm-1": 271, "symmetry": "Au (∥ b)", "relative_intensity": 1, "raman_active": false, "kinetic_energy": "F 85%"}, {"frequency_cm-1": 271, "symmetry": "Bu (⊥ b)", "relative_intensity": 0, "raman_active": false, "kinetic_energy": "F 85%"}, {"frequency_cm-1": 284, "symmetry": "Ag", "relative_intensity": null, "raman_active": true, "kinetic_energy": "F 83%"}, {"frequency_cm-1": 284, "symmetry": "Bg", "relative_intensity": null, "raman_active": true, "kinetic_energy": "F 90%"}, {"frequency_cm-1": 286, "symmetry": "Au (∥ b)", "relative_intensity": 2, "raman_active": false, "kinetic_energy": "F 80%"}, {"frequency_cm-1": 291, "symmetry": "Bu (⊥ b)", "relative_intensity": 10, "raman_active": false, "kinetic_energy": "F 86%"}, {"frequency_cm-1": 292, "symmetry": "Ag", "relative_intensity": null, "raman_active": true, "kinetic_energy": "F 90%"}, {"frequency_cm-1": 302, "symmetry": "Ag", "relative_intensity": null, "raman_active": true, "kinetic_energy": "F 88%"}, {"frequency_cm-1": 304, "symmetry": "Bu (⊥ b)", "relative_intensity": 3, "raman_active": false, "kinetic_energy": "F 69%, Cr 16%"}, {"frequency_cm-1": 308, "symmetry": "Au (∥ b)", "relative_intensity": 13, "raman_active": false, "kinetic_energy": "F 87%"}, {"frequency_cm-1": 310, "symmetry": "Ag", "relative_intensity": null, "raman_active": true, "kinetic_energy": "F 83%"}, {"frequency_cm-1": 312, "symmetry": "Bg", "relative_intensity": null, "raman_active": true, "kinetic_energy": "F 84%"}, {"frequency_cm-1": 316, "symmetry": "Au (∥ b)", "relative_intensity": 4, "raman_active": false, "kinetic_energy": "F 88%"}, {"frequency_cm-1": 318, "symmetry": "Bg", "relative_intensity": null, "raman_active": true, "kinetic_energy": "F 88%"}, {"frequency_cm-1": 326, "symmetry": "Bg", "relative_intensity": null, "raman_active": true, "kinetic_energy": "F 84%"}, {"frequency_cm-1": 330, "symmetry": "Bu (⊥ b)", "relative_intensity": 3, "raman_active": false, "kinetic_energy": "F 84%"}, {"frequency_cm-1": 335, "symmetry": "Bu (⊥ b)", "relative_intensity": 3, "raman_active": false, "kinetic_energy": "F 76%, Mg 18%"}, {"frequency_cm-1": 343, "symmetry": "Ag", "relative_intensity": null, "raman_active": true, "kinetic_energy": "F 84%"}, {"frequency_cm-1": 344, "symmetry": "Au (∥ b)", "relative_intensity": 15, "raman_active": false, "kinetic_energy": "F 85%"}, {"frequency_cm-1": 346, "symmetry": "Bu (⊥ b)", "relative_intensity": 6, "raman_active": false, "kinetic_energy": "F 79%"}, {"frequency_cm-1": 357, "symmetry": "Ag", "relative_intensity": null, "raman_active": true, "kinetic_energy": "F 71%, Mg 24%", "motion": "stretches Mg–F"}, {"frequency_cm-1": 380, "symmetry": "Au (∥ b)", "relative_intensity": 30, "raman_active": false, "kinetic_energy": "F 51%, Mg 47%", "motion": "stretches Mg–F"}, {"frequency_cm-1": 380, "symmetry": "Bg", "relative_intensity": null, "raman_active": true, "kinetic_energy": "F 85%"}, {"frequency_cm-1": 383, "symmetry": "Bg", "relative_intensity": null, "raman_active": true, "kinetic_energy": "Mg 59%, F 37%", "motion": "stretches Mg–F"}, {"frequency_cm-1": 384, "symmetry": "Au (∥ b)", "relative_intensity": 1, "raman_active": false, "kinetic_energy": "F 86%"}, {"frequency_cm-1": 384, "symmetry": "Bu (⊥ b)", "relative_intensity": 27, "raman_active": false, "kinetic_energy": "F 55%, Mg 42%", "motion": "stretches Mg–F"}, {"frequency_cm-1": 388, "symmetry": "Ag", "relative_intensity": null, "raman_active": true, "kinetic_energy": "F 77%, Mg 21%", "motion": "stretches Mg–F"}, {"frequency_cm-1": 390, "symmetry": "Au (∥ b)", "relative_intensity": 2, "raman_active": false, "kinetic_energy": "F 73%, Mg 26%", "motion": "stretches Mg–F"}, {"frequency_cm-1": 400, "symmetry": "Ag", "relative_intensity": null, "raman_active": true, "kinetic_energy": "F 60%, Mg 38%", "motion": "stretches Mg–F"}, {"frequency_cm-1": 414, "symmetry": "Bu (⊥ b)", "relative_intensity": 8, "raman_active": false, "kinetic_energy": "F 51%, Mg 43%", "motion": "stretches Mg–F"}, {"frequency_cm-1": 420, "symmetry": "Bg", "relative_intensity": null, "raman_active": true, "kinetic_energy": "F 60%, Mg 38%", "motion": "stretches Mg–F"}, {"frequency_cm-1": 444, "symmetry": "Ag", "relative_intensity": null, "raman_active": true, "kinetic_energy": "F 86%", "motion": "stretches Cr–F and Mg–F"}, {"frequency_cm-1": 444, "symmetry": "Bg", "relative_intensity": null, "raman_active": true, "kinetic_energy": "F 85%", "motion": "stretches Cr–F"}, {"frequency_cm-1": 445, "symmetry": "Bu (⊥ b)", "relative_intensity": 13, "raman_active": false, "kinetic_energy": "F 83%, Cr 16%", "motion": "stretches Cr–F"}, {"frequency_cm-1": 452, "symmetry": "Au (∥ b)", "relative_intensity": 4, "raman_active": false, "kinetic_energy": "F 67%, Mg 24%", "motion": "stretches Mg–F and Cr–F"}, {"frequency_cm-1": 455, "symmetry": "Bu (⊥ b)", "relative_intensity": 3, "raman_active": false, "kinetic_energy": "F 92%", "motion": "stretches Cr–F"}, {"frequency_cm-1": 455, "symmetry": "Bg", "relative_intensity": null, "raman_active": true, "kinetic_energy": "F 87%", "motion": "stretches Cr–F and Mg–F"}, {"frequency_cm-1": 462, "symmetry": "Ag", "relative_intensity": null, "raman_active": true, "kinetic_energy": "F 70%, Mg 21%", "motion": "stretches Mg–F and Cr–F"}, {"frequency_cm-1": 485, "symmetry": "Au (∥ b)", "relative_intensity": 16, "raman_active": false, "kinetic_energy": "F 65%, Cr 28%", "motion": "stretches Cr–F"}, {"frequency_cm-1": 496, "symmetry": "Bu (⊥ b)", "relative_intensity": 32, "raman_active": false, "kinetic_energy": "F 60%, Mg 32%", "motion": "stretches Mg–F"}, {"frequency_cm-1": 496, "symmetry": "Au (∥ b)", "relative_intensity": 13, "raman_active": false, "kinetic_energy": "F 70%, Mg 26%", "motion": "stretches Mg–F"}, {"frequency_cm-1": 503, "symmetry": "Ag", "relative_intensity": null, "raman_active": true, "kinetic_energy": "F 57%, Cr 35%", "motion": "stretches Cr–F"}, {"frequency_cm-1": 509, "symmetry": "Au (∥ b)", "relative_intensity": 11, "raman_active": false, "kinetic_energy": "F 68%, Mg 23%", "motion": "stretches Mg–F and Cr–F"}, {"frequency_cm-1": 513, "symmetry": "Bu (⊥ b)", "relative_intensity": 100, "raman_active": false, "kinetic_energy": "F 61%, Cr 21%, Mg 19%", "motion": "stretches Cr–F and Mg–F"}, {"frequency_cm-1": 513, "symmetry": "Bg", "relative_intensity": null, "raman_active": true, "kinetic_energy": "F 65%, Mg 26%", "motion": "stretches Mg–F"}, {"frequency_cm-1": 517, "symmetry": "Ag", "relative_intensity": null, "raman_active": true, "kinetic_energy": "F 59%, Mg 31%", "motion": "stretches Mg–F"}, {"frequency_cm-1": 517, "symmetry": "Bg", "relative_intensity": null, "raman_active": true, "kinetic_energy": "F 64%, Cr 25%", "motion": "stretches Cr–F and Mg–F"}, {"frequency_cm-1": 524, "symmetry": "Au (∥ b)", "relative_intensity": 7, "raman_active": false, "kinetic_energy": "F 63%, Cr 35%", "motion": "stretches Cr–F"}, {"frequency_cm-1": 528, "symmetry": "Bu (⊥ b)", "relative_intensity": 62, "raman_active": false, "kinetic_energy": "F 63%, Cr 34%", "motion": "stretches Cr–F"}, {"frequency_cm-1": 529, "symmetry": "Ag", "relative_intensity": null, "raman_active": true, "kinetic_energy": "F 61%, Cr 36%", "motion": "stretches Cr–F"}, {"frequency_cm-1": 537, "symmetry": "Bg", "relative_intensity": null, "raman_active": true, "kinetic_energy": "F 66%, Cr 28%", "motion": "stretches Cr–F"}, {"frequency_cm-1": 537, "symmetry": "Au (∥ b)", "relative_intensity": 0, "raman_active": false, "kinetic_energy": "F 65%, Cr 34%", "motion": "stretches Cr–F"}, {"frequency_cm-1": 542, "symmetry": "Bu (⊥ b)", "relative_intensity": 9, "raman_active": false, "kinetic_energy": "F 79%, Cr 20%", "motion": "stretches Cr–F"}, {"frequency_cm-1": 552, "symmetry": "Ag", "relative_intensity": null, "raman_active": true, "kinetic_energy": "F 80%, Cr 18%", "motion": "stretches Cr–F"}, {"frequency_cm-1": 571, "symmetry": "Au (∥ b)", "relative_intensity": 23, "raman_active": false, "kinetic_energy": "F 78%, Cr 17%", "motion": "stretches Cr–F"}, {"frequency_cm-1": 576, "symmetry": "Ag", "relative_intensity": null, "raman_active": true, "kinetic_energy": "F 71%, Cr 21%", "motion": "stretches Cr–F"}, {"frequency_cm-1": 584, "symmetry": "Bg", "relative_intensity": null, "raman_active": true, "kinetic_energy": "F 75%, Cr 20%", "motion": "stretches Cr–F"}, {"frequency_cm-1": 610, "symmetry": "Bu (⊥ b)", "relative_intensity": 3, "raman_active": false, "kinetic_energy": "F 67%, Cr 24%", "motion": "stretches Cr–F"}, {"frequency_cm-1": 621, "symmetry": "Bg", "relative_intensity": null, "raman_active": true, "kinetic_energy": "F 56%, Cr 31%", "motion": "stretches Cr–F"}]}, "ground_state": {"method": "r²SCAN+U", "program": "dft", "energy_above_hull_meV_per_atom": 8, "magnetic_order": "ferromagnetic", "kind_of_order_is_decided_in_this_method": false}, "notes_on_the_results": {"notes": ["The Born charges, as means over directions and each element's atoms, are 2.69 for Ba, 2.12 for Mg, 3.04 for Cr and −1.12 for F. A line's dipole needn't follow from the mean Born charges, since their principal values run from −1.81 to −0.63 for F.", "The remaining notes are on the crystal's structure and ground state.", "The magnetic order is undecided, since the lowest states are too close to rank with confidence.", "The gap depends on the order: in r²SCAN+U and on the same k-points, another state, with opposed spins and no net moment, has a gap that is 0.07 eV wider."]}, "run_times": {"this_property": ["r²SCAN+U finite-difference Γ-point phonons with their ground state (40 atoms, 20 k-points, spin-polarised): 23 min on 16 vCPUs (Intel Xeon).", "r²SCAN+U single point with Berry-phase polarisation, 61 runs (40 atoms, 36 k-points, spin-polarised): 18 s to 1.7 min each on 16 vCPUs, summing to 56 min.", "HSE06 single point (40 atoms, 6 k-points, spin-polarised): 77 s on 16 vCPUs (Intel Xeon).", "HSE06 DFPT permittivity and Born charges with their ground state (40 atoms, 6 k-points, further k-points of its own for the field's response, spin-polarised): 13 min on 32 vCPUs (Intel Xeon).", "Together these used 29 vCPU-hours."]}}